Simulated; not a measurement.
{"film": "amorphous SiBCN with 8% H", "guest": "Zn", "charge": "0", "method": "Plane-wave PAW DFT in our DFT code, at Γ, in fixed periodic cells with one added atom of the guest. Many starts were proposed by a learned potential, and r²SCAN found every structure here, with a cutoff of 330 eV, coarse grids and a held total spin. Energies are single points at those structures, with a free spin and the program's search for lower electronic states, in r²SCAN, r²SCAN+rVV10 and PBEsol at 570 eV, and in HSE06 and DD-PBE0 at 510 eV. (The cutoffs are smooth, and the program's warnings quote their upper ends, 10% higher.) Another method may prefer another site, spin or path than r²SCAN's. DD-PBE0 is PBE0 with 1/ε∞ of exact exchange, here 0.27. A full shell with a wide gap was tested for a magnetic state only in r²SCAN. There is no spin–orbit coupling, and no thermal or zero-point term. A cell's highest filled and lowest empty Kohn–Sham levels are given where they lie at the guest, shifted for its images, which can put them outside the gap.", "cells": "The film is modelled by 5 periodic cells, with no surface, which were chosen from 12 for a low energy and a wide gap. Each was built from chosen groups, with no dangling bond, by Wooten, Winer and Weaire's bond switching on our own rough springs, at a chosen 2.3 g/cm³, so its chemistry is assumed, and a deposited film has more defects. The learned potential PET-MAD-S 1.6 then relaxed each, with or without a brief anneal, and kept whichever of 20 or more local disturbances lowered it, and r²SCAN+rVV10 relaxed it to zero stress. This record uses 3 of them. Once relaxed, the first has a threefold Si, a twofold B and two threefold C, and the second a twofold N.", "check_against_measurements": "This film and charge haven't been checked. In the method's main check, which it missed, singly charged ions' barriers in SiO₂ and As₂Se₃ were about a quarter too low. Six looser comparisons were from 56% too low to 31% too high, and four disputed or doubtful measurements were missed by factors of 2 to 9.", "known_errors": "Cells' barriers scatter by a median 21% of their mean. A missed chain leaves a barrier too high, and a missed site too low. Searched twice as hard from another seed, 11 barriers under 2.8 eV moved by a mean of 7% (37% at worst). Higher ones are usually too high: 11 moved by a mean of 12% (39% at worst), mostly downwards. The RPA, at r²SCAN's structures, differed from 113 full shells' barriers by a mean of 4%, and VASP's r²SCAN from 14 barriers by 1%. In cells four times as large, 9 barriers at charge +1 moved by a mean of 1.4%, and 3 other saddles weren't found again. Real films have rarer and deeper traps, and other defects, than a few small cells do.", "film_alone": {"atoms_in_a_cell": {"Si": 28, "B": 24, "N": 54, "C": 8, "H": 10}, "density_g_per_cm3": 2.4, "r²SCAN_permittivity_at_Γ_as_a_median_of_three_cells": {"static": 6.78, "optical": 3.76}, "gap_at_Γ_eV": {"r²SCAN": 2.57, "r²SCAN+rVV10": 2.55, "PBEsol": 2.1, "HSE06": 3.32, "DD-PBE0": 4.23}, "flaws_summed_over_these_cells": {"Si with 3 bonds": 1, "Si with 5 bonds": 1, "B with 2 bonds": 1, "N with 4 bonds": 4, "C with 3 bonds": 2, "N with 2 bonds": 1, "B with 4 bonds": 2}}, "definitions": "A cell's barrier is the highest top on the lowest chain of hops found that takes the guest from its lowest site to a site at least 10 Å away, and counts from the lowest site. The search, in r²SCAN, pulled the guest from the low sites in many directions, ran elastic bands between some of them, converged the saddles that mattered, and relaxed to both sides of each. The other methods were run only at the first site and r²SCAN's one or two highest tops, so they can miss their own highest. It's that atom's own barrier, with no field and no other defect. The charge is the whole cell's, and the barrier has no correction for its images. The film's strain energy is that of its atoms as they stand, with the guest taken away, over the untouched film. Its lasting change compares the last site with the first, each emptied and relaxed. Two of the film's atoms count as bonded up to 0.33 Å over their covalent radii's sum, unless both are Si, Ge, B or P and they share two or more N, O or C neighbours. A bond is listed as broken or made only if their distance also changes by over 0.5 Å, and a metal's contacts with metals, Si or Ge aren't listed.", "this_charge's_mean_energy_over_the_stablest_at_mid-gap_eV": {"r²SCAN": 0.0, "HSE06": 0.0}, "mean_barrier_eV": {"r²SCAN": 3.26, "r²SCAN+rVV10": 3.27, "PBEsol": 3.05, "HSE06": 3.33, "DD-PBE0": 3.36}, "methods_spread_percent_of_r²SCAN's": 10, "methods_agree_on_the_cells'_order": true, "rates": {"about": "log₁₀ of the rate a second of such a move, from each method's mean barrier, with an assumed prefactor of 10¹³ a second, no field, and the film and the charge unchanged. An error of 0.2 eV is 1.5 powers of ten at 400 °C.", "100 °C": {"r²SCAN": -31.0, "r²SCAN+rVV10": -31.2, "PBEsol": -28.2, "HSE06": -32.0, "DD-PBE0": -32.4, "r²SCAN's_slowest_and_fastest_cells": [-41.5, -24.8]}, "400 °C": {"r²SCAN": -11.4, "r²SCAN+rVV10": -11.5, "PBEsol": -9.8, "HSE06": -11.9, "DD-PBE0": -12.2, "r²SCAN's_slowest_and_fastest_cells": [-17.2, -7.9]}}, "by_cell": {"cell 1": {"search": "10 paths that a learned potential proposed, 1026 pulls (372 of them drawing together atoms of the film that had lost a bond) and 17 bands met 358 sites and 102 converged saddles, in 55,443 force calls, of which the last 14,196 gained little or nothing.", "barrier_eV": {"r²SCAN+rVV10": 4.06, "PBEsol": 4.03, "HSE06": 4.18, "DD-PBE0": 4.21}, "r²SCAN": {"lowest_site": {"film's_bonds_changed": {"broken": {"Si–N": 7, "Si–C": 2, "B–N": 1, "B–C": 1, "N–H": 2}, "made": {"Si–N": 7, "Si–C": 2, "B–C": 1, "B–N": 1, "N–H": 2}}, "neighbours_Å": "N 2.02, N 2.14, N 2.25, C 2.31", "guest's_Bader_charge_e": 1.1, "cell's_moment_μB": 0, "film's_strain_energy_eV": 0.67, "atoms_within_3.6_Å_of_the_guest_xyz": "N -1.76 0.10 -0.98; N -0.22 -1.34 1.66; N 0.16 -1.05 -1.99; C 1.57 1.65 -0.42; B -1.20 -0.40 -2.14; B 2.40 0.63 -1.26; Si 0.97 -1.10 2.80; B 2.07 2.23 0.95; Si -3.12 1.08 -0.75; N 2.48 -1.24 1.97; Si -1.42 -2.48 1.88; N 3.39 -0.16 -0.58; Si 0.02 -2.78 -2.04; B -1.25 3.21 -0.49; Si 1.14 2.97 -1.58; Si 3.39 -0.06 1.10; N -1.81 0.59 3.03"}, "highest_top": {"distance_from_the_lowest_site_Å": 6.1, "film's_bonds_changed_since_then": {"broken": {"B–C": 1}}, "neighbours_Å": "Si 2.72, Si 2.77", "guest's_Bader_charge_e": 0.17, "cell's_moment_μB": 0, "film's_strain_energy_eV": -1.74, "atoms_within_3.6_Å_of_the_guest_xyz": "H 1.47 -0.03 -1.81; N 1.37 1.82 1.36; N -2.58 0.29 0.65; N -1.78 -1.32 -1.55; Si 2.32 1.42 -0.14; Si -2.42 -1.33 -0.01; N -1.39 -2.27 0.94; N 2.40 0.27 -1.53; B -2.17 -0.27 -2.41; H 0.87 -1.09 3.16; B -2.86 0.39 2.04; B -3.39 1.02 -0.31; N 0.57 -0.19 3.52; Si 1.48 1.18 3.03"}, "hops": [{"top_eV": 2.66, "neighbours_at_the_top_Å": "N 2.04, N 2.09, N 2.19, B 2.20", "next_site_eV": 2.49, "neighbours_there_Å": "N 2.05, B 2.26, N 2.27, N 2.45, Si 2.48", "guest_moves_Å": 2.3, "film's_largest_move_Å": 1.0, "lesser_sites_passed": 1}, {"top_eV": 3.22, "neighbours_at_the_top_Å": "Si 2.72", "next_site_eV": 2.95, "neighbours_there_Å": "Si 2.93", "guest_moves_Å": 2.7, "film's_largest_move_Å": 0.2}, {"neighbours_at_the_top_Å": "Si 2.72, Si 2.77", "next_site_eV": 2.56, "neighbours_there_Å": "N 2.14, B 2.16, N 2.52, N 2.53, B 2.63", "guest_moves_Å": 6.5, "film's_largest_move_Å": 0.4, "lesser_sites_passed": 1}], "film's_bonds_changed_at_the_end": {"broken": {"B–C": 1}}, "lasting_change_in_the_film_eV": 0.0}}, "cell 2": {"search": "11 paths that a learned potential proposed, 406 pulls (101 of them drawing together atoms of the film that had lost a bond) and 9 bands met 121 sites and 56 converged saddles, in 15,360 force calls, of which the last 7,156 gained little or nothing.", "barrier_eV": {"r²SCAN": 2.96, "r²SCAN+rVV10": 2.94, "PBEsol": 2.57, "HSE06": 2.98, "DD-PBE0": 3.01}, "r²SCAN": {"lowest_site": {"film's_bonds_changed": {"broken": {"Si–N": 3, "B–N": 1, "N–H": 1}, "made": {"Si–N": 2, "Si–B": 1, "B–N": 1, "N–H": 1}}, "neighbours_Å": "N 1.91, N 1.95, N 2.53", "guest's_Bader_charge_e": 1.18, "cell's_moment_μB": 0, "film's_strain_energy_eV": 2.29, "atoms_within_3.6_Å_of_the_guest_xyz": "N 0.20 -1.53 1.13; N -1.06 1.49 -0.68; N 1.98 -0.57 -1.47; N 1.65 1.94 -0.03; H 0.79 2.41 -0.33; B 1.13 -2.54 0.71; H 1.56 -0.69 -2.39; Si 2.62 1.07 -1.23; Si -2.35 1.97 0.37; Si -0.86 -2.09 2.36; N -2.20 1.49 1.99; B -1.19 1.03 2.93; B 2.16 2.34 1.23; Si -1.45 2.20 -2.20; N 2.61 -2.24 0.66"}, "highest_top": {"distance_from_the_lowest_site_Å": 9.9, "film's_bonds_changed_since_then": {"broken": {"Si–C": 1, "N–H": 1}, "made": {"Si–N": 1, "N–H": 1}}, "neighbours_Å": "N 2.02, N 2.06, N 2.24, B 2.45", "cell's_moment_μB": 0, "film's_strain_energy_eV": 3.23, "atoms_within_3.6_Å_of_the_guest_xyz": "N 1.27 -0.99 1.23; N 0.13 0.12 -2.05; N -1.64 1.46 -0.46; H 2.13 -0.83 0.68; B -0.82 -0.96 -2.10; B -2.41 0.19 -0.38; C -2.09 -0.92 -1.31; Si -0.57 1.77 -1.87; N 1.19 2.19 -1.55; Si 0.88 -2.80 0.86; B 1.10 0.31 -3.18; N -0.38 -2.18 -2.66; N -3.51 0.13 0.55; B -0.57 -3.14 -1.58"}, "hops": [{"top_eV": 2.35, "neighbours_at_the_top_Å": "N 1.86, N 2.02, N 2.23", "next_site_eV": 0.92, "neighbours_there_Å": "N 1.89, N 1.96, N 2.12, N 2.39", "guest_moves_Å": 3.3, "film's_largest_move_Å": 2.0, "lesser_sites_passed": 3}, {"top_eV": 1.97, "neighbours_at_the_top_Å": "N 2.10, N 2.12, N 2.12, N 2.17, B 2.34", "next_site_eV": 1.01, "neighbours_there_Å": "N 1.97, N 1.99, N 2.03, N 2.16, B 2.44", "guest_moves_Å": 2.8, "film's_largest_move_Å": 1.6, "lesser_sites_passed": 3}, {"top_eV": 2.93, "neighbours_at_the_top_Å": "N 1.82, N 2.00, N 2.07, B 2.11, N 2.33, Si 2.43", "next_site_eV": 0.95, "neighbours_there_Å": "N 1.96, N 2.06, N 2.09, N 2.26, N 2.47", "guest_moves_Å": 2.8, "film's_largest_move_Å": 1.3}, {"top_eV": 2.07, "top_is": "the highest point of a pull or a band, as no saddle converged", "neighbours_at_the_top_Å": "N 2.09, N 2.13, N 2.26", "next_site_eV": 0.91, "neighbours_there_Å": "N 1.97, N 2.05, N 2.08, N 2.31, N 2.42", "guest_moves_Å": 0.0, "film's_largest_move_Å": 0.9}, {"top_eV": 2.48, "neighbours_at_the_top_Å": "N 2.13, N 2.13, N 2.30", "next_site_eV": 1.52, "neighbours_there_Å": "N 1.96, C 1.97, N 2.42", "guest_moves_Å": 3.2, "film's_largest_move_Å": 1.2, "lesser_sites_passed": 2}, {"top_eV": 2.96, "neighbours_at_the_top_Å": "N 2.02, N 2.06, N 2.24, B 2.45", "next_site_eV": 2.1, "neighbours_there_Å": "N 1.93, N 2.06, N 2.06", "guest_moves_Å": 4.2, "film's_largest_move_Å": 1.5, "lesser_sites_passed": 1}], "film's_bonds_changed_at_the_end": {"broken": {"Si–N": 1, "N–H": 1}, "made": {"Si–N": 1, "N–H": 1}}, "lasting_change_in_the_film_eV": -4.27}}, "cell 3": {"search": "6 paths that a learned potential proposed, 358 pulls (56 of them drawing together atoms of the film that had lost a bond) and 15 bands met 116 sites and 39 converged saddles, in 14,378 force calls, of which the last 3,826 gained little or nothing.", "barrier_eV": {"r²SCAN": 2.8, "r²SCAN+rVV10": 2.8, "PBEsol": 2.54, "HSE06": 2.84, "DD-PBE0": 2.86}, "r²SCAN": {"lowest_site": {"film's_bonds_changed": {"broken": {"Si–N": 1, "N–H": 1}, "made": {"Si–H": 1}}, "neighbours_Å": "N 1.87, N 1.93", "guest's_Bader_charge_e": 1.16, "cell's_moment_μB": 0, "film's_strain_energy_eV": 3.63, "atoms_within_3.6_Å_of_the_guest_xyz": "N 1.55 1.03 -0.10; N -1.32 -0.19 1.39; H -0.99 -1.04 1.84; B -2.67 -0.70 0.60; N -2.39 -1.25 -0.92; Si 1.41 2.39 0.93; Si -0.91 1.19 2.55; H -1.84 2.33 0.07; N -0.22 2.46 1.66; N 2.54 -1.59 -0.20; Si 3.00 0.20 -0.40; B -1.80 -2.49 -1.30; N -1.01 -3.20 -0.29; N 0.46 0.55 3.46; B 2.27 -2.62 0.88"}, "highest_top": {"distance_from_the_lowest_site_Å": 7.5, "film's_bonds_changed_since_then": {"broken": {"Si–H": 1}, "made": {"Si–N": 1}}, "neighbours_Å": "H 1.52, N 2.18, N 2.18, B 2.21, N 2.47", "guest's_Bader_charge_e": 0.92, "cell's_moment_μB": 0, "film's_strain_energy_eV": 5.64, "atoms_within_3.6_Å_of_the_guest_xyz": "H 1.06 -0.23 1.06; N -1.56 -1.52 -0.11; N -1.99 0.88 -0.17; H 1.80 1.23 0.22; B -1.92 -0.39 -1.02; N 0.06 1.01 -2.25; N 1.94 2.02 -0.41; H 0.91 0.60 -2.64; Si 0.56 2.49 -1.42; Si -0.60 -3.00 -0.31; N 0.47 -2.65 -1.56; N -1.95 -0.50 -2.44; B -2.16 2.23 -0.78; N -1.00 3.08 -0.64; Si -2.73 1.21 1.44; N -2.70 -0.37 2.12; B -1.18 0.60 -3.24; Si -3.09 -1.49 0.79"}, "hops": [{"top_eV": 1.17, "neighbours_at_the_top_Å": "H 1.50, N 1.92, N 2.08", "next_site_eV": 0.77, "neighbours_there_Å": "H 1.54, N 1.95, N 2.19", "guest_moves_Å": 0.5, "film's_largest_move_Å": 4.1}, {"top_eV": 1.63, "neighbours_at_the_top_Å": "H 1.54, N 2.08", "next_site_eV": 1.37, "neighbours_there_Å": "H 1.52, N 1.93, N 2.31", "guest_moves_Å": 2.2, "film's_largest_move_Å": 1.8}, {"top_eV": 2.18, "neighbours_at_the_top_Å": "H 1.50, N 1.90", "next_site_eV": 1.71, "neighbours_there_Å": "H 1.53, N 2.06, N 2.08, N 2.42", "guest_moves_Å": 2.5, "film's_largest_move_Å": 2.4, "lesser_sites_passed": 1}, {"top_eV": 2.51, "neighbours_at_the_top_Å": "H 1.51, N 2.01, N 2.34", "next_site_eV": 2.28, "neighbours_there_Å": "H 1.50, N 2.00, N 2.21", "guest_moves_Å": 1.9, "film's_largest_move_Å": 2.2, "lesser_sites_passed": 1}, {"top_eV": 2.8, "neighbours_at_the_top_Å": "H 1.52, N 2.18, N 2.18, B 2.21, N 2.47", "next_site_eV": 1.46, "neighbours_there_Å": "H 1.64, N 2.00, N 2.10, N 2.22", "guest_moves_Å": 4.3, "film's_largest_move_Å": 4.8, "lesser_sites_passed": 1}, {"top_eV": 1.65, "neighbours_at_the_top_Å": "H 1.57, N 1.96, N 2.21", "next_site_eV": 1.24, "neighbours_there_Å": "H 1.59, N 1.98, N 1.98", "guest_moves_Å": 1.7, "film's_largest_move_Å": 0.9}], "film's_bonds_changed_at_the_end": {"broken": {"Si–H": 1}, "made": {"Si–N": 1, "B–H": 1}}, "lasting_change_in_the_film_eV": -0.83}}}, "doubts": ["Some of these results are doubtful; see the notes after them."], "notes_on_the_results": {"doubts": ["At the lowest site in cell 1, the guest binds to or undoes a flaw of the cell's own (C with 3 bonds, N with 4 bonds, Si with 3 bonds, Si with 5 bonds), which may hold some of the charge, and may be rarer in a real film.", "At the lowest site in cell 3, the guest binds to or undoes a flaw of the cell's own (N with 4 bonds), which may hold some of the charge, and may be rarer in a real film."]}, "run_times": ["further relaxations at one charge, in r²SCAN at the searches' cutoff, in our DFT code, 3 runs (125 atoms): 1,252 to 4,285 s each on 8 vCPUs (Intel Xeon).", "a stretch of the search for hops, in r²SCAN at the searches' cutoff, in our DFT code, 12 runs (125 atoms): 440 to 7,838 s each on 16 vCPUs (AMD EPYC, AMD EPYC 9755, Intel Xeon).", "searches for saddles and their ends with a learned potential, and not DFT, 6 runs (125 atoms): 547 to 689 s each on one shared H100.", "saddles from proposed paths, in r²SCAN at the searches' cutoff, in our DFT code, 3 runs (125 atoms): 2,991 to 11,089 s each on 8 vCPUs (AMD EPYC, AMD EPYC 9755, Intel Xeon).", "a stretch of the search for hops, in r²SCAN at the searches' cutoff, in our DFT code (125 atoms): 3,583 s on one H100.", "single points in r²SCAN, with the search for lower states, in our DFT code, 11 runs (124 to 125 atoms): 115 to 1,075 s each on 8 vCPUs (AMD EPYC, AMD EPYC 9755, Intel Xeon).", "single points in r²SCAN, then r²SCAN+rVV10, then PBEsol, with the search for lower states, in our DFT code, 7 runs (125 atoms): 61 to 297 s each on 8 vCPUs (AMD EPYC, AMD EPYC 9755, Intel Xeon).", "single points in HSE06, then DD-PBE0, with the search for lower states, in our DFT code, 7 runs (125 atoms): 15 to 28 s each on one H100.", "relaxations of the film with the guest taken out, in r²SCAN at the searches' cutoff, in our DFT code, 3 runs (124 atoms): 447 to 1,304 s each on 4 vCPUs (Intel Xeon).", "bands that could complete a lower chain, in r²SCAN at the searches' cutoff, in our DFT code (125 atoms): 47 s on one H100."]}